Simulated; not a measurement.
{"formula": "Na5Y4Si4O16F", "space_group": "I-4", "property": "electronic permittivity and Born charges", "method": {"name": "HSE06 perturbation theory, with the ions held, on the structure from r²SCAN", "program": "dft", "known_error": "In our tests of HSE06 on 19 crystals without moments, the electronic permittivity was typically 2% from the measured one, and at worst 35% too low."}, "notes": ["The indices and the reflectance, at normal incidence, hold well below the gap and above the vibrations, and the polarisability is by Clausius and Mossotti's relation. A single permittivity is a mean over directions, and the single index and the reflectance follow from the mean electronic permittivity. The principal indices are listed lowest first, and the birefringence is their spread.", "Tensors have x along a and y in the plane of a and b, and a Born tensor is that of the atom at its site's listed position, with a row for each direction of the field. An element's sites are numbered in the structure's order.", "The structure's stability wasn't tested in HSE06.", "The remaining notes are on the crystal's structure and ground state.", "The gap in r²SCAN is typically 20 to 30% too narrow, by our tests."], "values": {"electronic_permittivity": 2.87, "refractive_index": 1.69, "principal_refractive_indices": [1.689, 1.689, 1.702], "birefringence": 0.013, "reflectance_below_the_gap": 0.066, "electronic_polarisability_Å3_per_formula_unit": 33.0, "electronic_permittivity_tensor": [[2.85, 0, 0], [0, 2.85, 0], [0, 0, 2.9]], "born_charges_e": [{"site": "Na1", "mean": 1.13, "tensor": [[1.13, 0.02, 0], [-0.02, 1.13, 0], [0, 0, 1.13]]}, {"site": "Na2", "mean": 1.14, "tensor": [[1.16, 0.05, -0.01], [0.07, 1.17, 0.01], [-0.01, 0.01, 1.08]]}, {"site": "Y", "mean": 3.66, "tensor": [[3.99, -0.17, -0.16], [-0.15, 3.42, -0.01], [-0.05, -0.05, 3.57]]}, {"site": "Si", "mean": 2.93, "tensor": [[2.79, 0.42, -0.02], [0.37, 2.66, 0.07], [-0.09, 0.02, 3.35]]}, {"site": "O1", "mean": -2.0, "tensor": [[-2.26, -0.05, -0.53], [-0.07, -1.35, -0.4], [-0.49, -0.39, -2.39]]}, {"site": "O2", "mean": -1.98, "tensor": [[-2.13, -0.14, 0.37], [-0.09, -1.4, 0.41], [0.38, 0.44, -2.43]]}, {"site": "O3", "mean": -1.78, "tensor": [[-1.86, -0.15, -0.02], [-0.14, -2.11, -0.08], [0, -0.1, -1.37]]}, {"site": "O4", "mean": -1.9, "tensor": [[-1.81, 0.22, 0.31], [0.18, -2.03, 0.04], [0.35, 0.01, -1.88]]}, {"site": "F", "mean": -1.39, "tensor": [[-1.62, -0.06, 0], [0.06, -1.62, 0], [0, 0, -0.93]]}]}, "structure": {"cell": {"a": 11.556, "c": 5.401}, "sites": [["Na", "2a", 0, 0, 0], ["Na", "8g", 0.0891, 0.3946, 0.489], ["Y", "8g", 0.1154, 0.8177, 0.476], ["Si", "8g", 0.1037, 0.2471, 0.9887], ["O", "8g", 0.0338, 0.2076, 0.741], ["O", "8g", 0.0486, 0.1853, 0.2316], ["O", "8g", 0.1093, 0.3873, 0.0183], ["O", "8g", 0.2036, 0.7638, 0.0667], ["F", "2b", 0, 0, 0.5]], "relaxed_in": "r²SCAN", "starting_structure": "a calculated one from the Materials Project"}, "ground_state": {"method": "r²SCAN", "program": "dft", "energy_above_hull_meV_per_atom": 3, "magnetic_order": "none"}, "run_times": {"this_property": ["HSE06 single point (30 atoms, 3×3×3 k-mesh): 30 s on 16 vCPUs (AMD EPYC).", "HSE06 DFPT permittivity and Born charges with their ground state (30 atoms, 3×3×3 k-mesh, further k-points of its own for the field's response): 68 s on 32 vCPUs (AMD EPYC).", "Together these used 44 vCPU-minutes."]}}